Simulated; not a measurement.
{"formula": "LaSc3Al4", "space_group": "Pmma", "property": "Bader charges", "method": {"name": "r²SCAN, with Bader's analysis of the density", "program": "our DFT code", "known_error": "In our tests on over 100 crystals, our DFT code's and VASP's mean charges of an element differed by 0.01 e in the median, and by about 0.3 e at most, in perchlorates, where our DFT code's match a calculation with all the electrons."}, "notes": ["Sites are numbered by element in the order of the structure's list, and are given only where an element's atoms differ by 0.05 e or more.", "A Bader charge is not an oxidation state: in a salt it's usually smaller, and in an alloy it also counts how the atoms share the space.", "Our own script averages the atoms' charges, and gives any maximum of the density on a bond between two like atoms of a non-metal or metalloid to those atoms.", "Electrons between the atoms, as in an electride, count as an atom's unless the density has a maximum there."], "values": {"mean_charges_e": {"La": 0.88, "Sc": 1.29, "Al": -1.19}, "charges_of_unlike_sites_e": {"Al1": -1.15, "Al2": -1.23}, "mean_basin_volumes_Å3": {"La": 24.4, "Sc": 13.3, "Al": 26.7}}, "structure": {"cell": {"a": 9.884, "b": 6.617, "c": 5.234}, "sites": [["La", "2a", 0, 0, 0], ["Sc", "2b", 0, 0.5, 0], ["Sc", "2e", 0.25, 0, 0.4095], ["Sc", "2f", 0.25, 0.5, 0.3628], ["Al", "4h", 0, 0.2828, 0.5], ["Al", "4k", 0.25, 0.2832, 0.8566]], "relaxed_in": "r²SCAN", "starting_structure": "a calculated one from the Alexandria database"}, "ground_state": {"method": "r²SCAN", "program": "our DFT code", "energy_above_hull_meV_per_atom": 72, "magnetic_order": "none"}, "run_times": {"this_property": ["Our DFT code, r²SCAN single point with Bader charges (16 atoms, 280 k-points): 12 s on 16 vCPUs (AMD EPYC)."]}}